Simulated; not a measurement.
{"formula": "ScTiB4", "space_group": "P6/mmm", "property": "electric field gradients and quadrupole couplings", "method": {"name": "r²SCAN", "program": "dft", "known_error": "In our tests on 74 crystals, 83 quadrupole couplings of various elements lay typically 10% from the measured ones, and within 25% four times in five, though small ones can be far off."}, "notes": ["The gradients are for atoms at rest. Vzz is the tensor's principal value of largest size. A coupling is the size of eQVzz/h, for the isotope's tabulated quadrupole moment Q (Stone, IAEA, INDC(NDS)-0833, 2021)."], "caution": "Some of these results are doubtful; see the notes after them.", "values": {"sites": {"Sc": {"Vzz_1e21_V_per_m2": 1.42, "asymmetry": 0.0, "isotope": "45Sc", "quadrupole_coupling_size_MHz": 7.54, "highest_NQR_line_MHz": 1.62}, "Ti": {"Vzz_1e21_V_per_m2": 1.44, "asymmetry": 0.0, "isotope": "49Ti", "quadrupole_coupling_size_MHz": 8.6, "highest_NQR_line_MHz": 1.84}, "B": {"Vzz_1e21_V_per_m2": 0.41, "asymmetry": 0.0, "Vzz_axis": "along c", "isotope": "11B", "quadrupole_coupling_size_MHz": 0.402, "highest_NQR_line_MHz": 0.201}}}, "structure": {"cell": {"a": 3.072, "c": 6.784}, "sites": [["Sc", "1a", 0, 0, 0], ["Ti", "1b", 0, 0, 0.5], ["B", "4h", "1/3", "2/3", 0.264]], "relaxed_in": "r²SCAN", "starting_structure": "a calculated one, made by putting other elements into a structure from the Materials Project or the Crystallography Open Database and relaxing it with the learned potential PET-OMat"}, "ground_state": {"method": "r²SCAN", "program": "dft", "energy_above_hull_meV_per_atom": 2, "magnetic_order": "none"}, "notes_on_the_results": {"notes": ["By Löwdin's projections, B's p orbital along the axis of Vzz holds 0.92 electrons, and the two across it 0.87 each on average. These counts move charge from anions to cations, so they compare only between sites with like neighbours, and to about 0.03 electron. In our tests an imbalance of under 0.2 electron followed the gradient poorly.", "At Sc and Ti, a coarser mesh of k-points may change the gradient by up to a quarter, or by 0.04 × 10²¹ V/m² where it is small."]}, "run_times": {"this_property": ["r²SCAN single point with electric field gradients, 2 runs (6 atoms): 12 s (4,410 k-points) and 15 s (8,748 k-points) on 4 vCPUs (AMD EPYC).", "r²SCAN single point (6 atoms, 2,048 k-points): 6 s on 4 vCPUs (AMD EPYC).", "Together these used 2.2 vCPU-minutes."]}}